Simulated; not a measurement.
{"series": "Selective deposition: a layer of each inhibitor on bare Ru(10-10)", "what_changes": "the inhibitor", "about": "These values are gathered from the members' own records, and the series may have further members that aren't given here. A pair of members is compared in the methods that have both. The methods disagree on it if two put it in opposite orders, each by more than any stated margin, and it's otherwise too close to tell if one is within that margin. Signs are counted likewise. A percentage is null where the mean size is within the margin. Agreement between methods doesn't show that they're right.", "quantities": [{"quantity": "the energy of adding the first molecule, in eV", "methods_and_checks": ["Plane-wave PAW DFT on slabs in the DFT code, with no zero-point terms. Learned potentials proposed the packings, r²SCAN+rVV10 relaxed them, and any other method is a single point on those. Each energy is that of its own equation, and the full layer is by our own criterion. A lower packing may exist. This method's transition states missed our check against measurements: r²SCAN+rVV10 put 18 of 19, mostly of small molecules on silicon and metals, lower against the gas than experiments do, and was off by 0.38 eV on average (76% of their mean size, or 3.7 decades in a rate at 250 °C), and rev-vdW-DF2 by 0.30 eV (59%). A second check judged r²SCAN+rVV10's mean errors by pass marks that we fixed beforehand. Its measurements are mostly of small molecules, and its desorptions mostly of weakly bound ones, near 200 K. The 55 free-energy barriers to desorption from metals were 22% off, mostly too high, which passes, but is no better than guessing one value for all (rev-vdW-DF2 was 30% off, mostly too low, and misses). Without Au and Ag r²SCAN+rVV10's error is 32%, which would miss. The 31 on bare oxides and graphite were 18% off, which passes (rev-vdW-DF2 was 29% off, and misses). The 20 prefactors of desorption were 1.5 decades off, mostly too high, which only just passes, but is no better than guessing one value for all. The 16 free-energy barriers to a first reaction on metals were 26% off, mostly too low, which misses (rev-vdW-DF2 was 26% off, mostly too low, and misses). The 14 free-energy barriers to a layer's decomposition on metals were 51% off, mostly too high, which misses, and is no better than guessing one value for all (rev-vdW-DF2 was 50% off, and misses). The worst was four times too high, in a perfect layer that left its fragments no free site, and 3 more layers gave no value. The 10 chances that a precursor reacts at a collision were 4.2 decades off, too high in 8, which misses, and is no better than guessing one value for all (rev-vdW-DF2 was 4.0 decades off, too high in 8, and misses). About half of those references are our estimates from the dose that saturates a face, whereas the calculation is for its best site. The 12 chances that H₂ or CH₄ reacts at a collision with a metal were 1.6 decades off, too high in 12, which passes (rev-vdW-DF2 was 1.0 decades off, too high in 10, and passes). The 43 full layers' densities were 27% off, which misses. On metals the outcome was right for 42 of 43 molecules that react on heating, and 18 of 27 that leave whole, which misses. Another 5 of its slowest cases hadn't ended. No rate was checked for a precursor of Mo, Ru or Hf, on a native oxide, or for any precursor on a layer. The agreement is also counted without RPBE, for lack of a dispersion term. These are calculated steps on ideal slabs, and no forecast of whether or where a film grows, even where the methods agree. A rule that we built on such steps called 22 of 50 published cases of selective deposition rightly (44%), where always saying “no selectivity” gets 25."], "members": [{"member": "BuSH [butanethiol]", "note": "BuSH → C₄H₉S* + ½ H₂ (scission of its S–H bond), up to 6.5 per nm². Its own record lists a doubt.", "r²SCAN+rVV10": -2.8, "rev-vdW-DF2": -2.6, "optB88-vdW": -2.61, "RPBE": -1.19}, {"member": "SiMe₃(NMe₂) [(dimethylamino)trimethylsilane]", "note": "SiMe₃(NMe₂) → SiC₅H₁₄N* + ½ H₂ (scission of one of its C–H bonds), up to 2.2 per nm². Its own record lists a doubt.", "r²SCAN+rVV10": -1.75, "rev-vdW-DF2": -1.53, "optB88-vdW": -1.42, "RPBE": 0.55}, {"member": "aniline", "note": "aniline → C₆H₆N* + ½ H₂ (scission of its N–H bond), up to 3.3 per nm². Its own record lists a doubt.", "r²SCAN+rVV10": -3.13, "rev-vdW-DF2": -2.96, "optB88-vdW": -2.72, "RPBE": -0.94}], "agreement": {"margin": 0.03, "all methods but RPBE": {"on_each_member's_sign": {"agree": 3, "disagree": 0}, "on_each_pair's_order": {"agree": 3, "disagree": 0}}, "all methods": {"on_each_member's_sign": {"agree": 2, "disagree": 1}, "on_each_pair's_order": {"agree": 2, "disagree": 1}}, "rev-vdW-DF2 against r²SCAN+rVV10": {"on_each_member's_sign": {"agree": 3, "disagree": 0}, "on_each_pair's_order": {"agree": 3, "disagree": 0}, "mean_difference": 0.197, "mean_absolute_difference_as_percent_of_the_mean_size": 7.7, "mean_absolute_difference_in_changes_between_members_as_percent_of_their_mean_size": 3.6}, "optB88-vdW against r²SCAN+rVV10": {"on_each_member's_sign": {"agree": 3, "disagree": 0}, "on_each_pair's_order": {"agree": 3, "disagree": 0}, "mean_difference": 0.31, "mean_absolute_difference_as_percent_of_the_mean_size": 12.1, "mean_absolute_difference_in_changes_between_members_as_percent_of_their_mean_size": 15.9}, "RPBE against r²SCAN+rVV10": {"on_each_member's_sign": {"agree": 2, "disagree": 1}, "on_each_pair's_order": {"agree": 2, "disagree": 1}, "mean_difference": 2.03, "mean_absolute_difference_as_percent_of_the_mean_size": 79.4, "mean_absolute_difference_in_changes_between_members_as_percent_of_their_mean_size": 50.0}}}, {"quantity": "the mean energy of adding a molecule, up to the full layer, in eV", "methods_and_checks": ["Plane-wave PAW DFT on slabs in the DFT code, with no zero-point terms. Learned potentials proposed the packings, r²SCAN+rVV10 relaxed them, and any other method is a single point on those. Each energy is that of its own equation, and the full layer is by our own criterion. A lower packing may exist. This method's transition states missed our check against measurements: r²SCAN+rVV10 put 18 of 19, mostly of small molecules on silicon and metals, lower against the gas than experiments do, and was off by 0.38 eV on average (76% of their mean size, or 3.7 decades in a rate at 250 °C), and rev-vdW-DF2 by 0.30 eV (59%). A second check judged r²SCAN+rVV10's mean errors by pass marks that we fixed beforehand. Its measurements are mostly of small molecules, and its desorptions mostly of weakly bound ones, near 200 K. The 55 free-energy barriers to desorption from metals were 22% off, mostly too high, which passes, but is no better than guessing one value for all (rev-vdW-DF2 was 30% off, mostly too low, and misses). Without Au and Ag r²SCAN+rVV10's error is 32%, which would miss. The 31 on bare oxides and graphite were 18% off, which passes (rev-vdW-DF2 was 29% off, and misses). The 20 prefactors of desorption were 1.5 decades off, mostly too high, which only just passes, but is no better than guessing one value for all. The 16 free-energy barriers to a first reaction on metals were 26% off, mostly too low, which misses (rev-vdW-DF2 was 26% off, mostly too low, and misses). The 14 free-energy barriers to a layer's decomposition on metals were 51% off, mostly too high, which misses, and is no better than guessing one value for all (rev-vdW-DF2 was 50% off, and misses). The worst was four times too high, in a perfect layer that left its fragments no free site, and 3 more layers gave no value. The 10 chances that a precursor reacts at a collision were 4.2 decades off, too high in 8, which misses, and is no better than guessing one value for all (rev-vdW-DF2 was 4.0 decades off, too high in 8, and misses). About half of those references are our estimates from the dose that saturates a face, whereas the calculation is for its best site. The 12 chances that H₂ or CH₄ reacts at a collision with a metal were 1.6 decades off, too high in 12, which passes (rev-vdW-DF2 was 1.0 decades off, too high in 10, and passes). The 43 full layers' densities were 27% off, which misses. On metals the outcome was right for 42 of 43 molecules that react on heating, and 18 of 27 that leave whole, which misses. Another 5 of its slowest cases hadn't ended. No rate was checked for a precursor of Mo, Ru or Hf, on a native oxide, or for any precursor on a layer. The agreement is also counted without RPBE, for lack of a dispersion term. These are calculated steps on ideal slabs, and no forecast of whether or where a film grows, even where the methods agree. A rule that we built on such steps called 22 of 50 published cases of selective deposition rightly (44%), where always saying “no selectivity” gets 25."], "members": [{"member": "BuSH [butanethiol]", "note": "BuSH → C₄H₉S* + ½ H₂ (scission of its S–H bond), up to 6.5 per nm². Its own record lists a doubt.", "r²SCAN+rVV10": -2.24, "rev-vdW-DF2": -2.05, "optB88-vdW": -2.09, "RPBE": -0.39}, {"member": "SiMe₃(NMe₂) [(dimethylamino)trimethylsilane]", "note": "SiMe₃(NMe₂) → SiC₅H₁₄N* + ½ H₂ (scission of one of its C–H bonds), up to 2.2 per nm². Its own record lists a doubt.", "r²SCAN+rVV10": -1.18, "rev-vdW-DF2": -1.0, "optB88-vdW": -1.1, "RPBE": 0.79}, {"member": "aniline", "note": "aniline → C₆H₆N* + ½ H₂ (scission of its N–H bond), up to 3.3 per nm². Its own record lists a doubt.", "r²SCAN+rVV10": -2.23, "rev-vdW-DF2": -2.0, "optB88-vdW": -1.88, "RPBE": 0.01}], "agreement": {"margin": 0.03, "all methods but RPBE": {"on_each_member's_sign": {"agree": 3, "disagree": 0}, "on_each_pair's_order": {"agree": 2, "disagree": 0, "too_close_to_tell": 1}}, "all methods": {"on_each_member's_sign": {"agree": 1, "disagree": 1, "too_close_to_tell": 1}, "on_each_pair's_order": {"agree": 2, "disagree": 0, "too_close_to_tell": 1}}, "rev-vdW-DF2 against r²SCAN+rVV10": {"on_each_member's_sign": {"agree": 3, "disagree": 0}, "on_each_pair's_order": {"agree": 2, "disagree": 0, "too_close_to_tell": 1}, "mean_difference": 0.2, "mean_absolute_difference_as_percent_of_the_mean_size": 10.6, "mean_absolute_difference_in_changes_between_members_as_percent_of_their_mean_size": 4.7}, "optB88-vdW against r²SCAN+rVV10": {"on_each_member's_sign": {"agree": 3, "disagree": 0}, "on_each_pair's_order": {"agree": 2, "disagree": 0, "too_close_to_tell": 1}, "mean_difference": 0.193, "mean_absolute_difference_as_percent_of_the_mean_size": 10.3, "mean_absolute_difference_in_changes_between_members_as_percent_of_their_mean_size": 25.5}, "RPBE against r²SCAN+rVV10": {"on_each_member's_sign": {"agree": 1, "disagree": 1, "too_close_to_tell": 1}, "on_each_pair's_order": {"agree": 2, "disagree": 0, "too_close_to_tell": 1}, "mean_difference": 2.02, "mean_absolute_difference_as_percent_of_the_mean_size": 107.3, "mean_absolute_difference_in_changes_between_members_as_percent_of_their_mean_size": 36.8}}}]}